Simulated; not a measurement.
{"formula": "Sc5As3", "space_group": "Pnma", "property": "relaxed structure and formation energy", "method": {"name": "r²SCAN", "program": "dft", "known_error": "On compounds other than oxides and halides in our tests, it missed measured formation enthalpies by 0.06 eV per atom and volumes by 1.6% on average. Its competing phases and elements may have used one too. Put on one zero, their energies agreed within 0.13 meV per atom in nine of ten, but about one magnetic run in fifty ended in another state."}, "notes": ["A learned potential took the relaxation's first steps, and DFT finished it. No distortion of lower symmetry was looked for, except any that an order of spins or orbitals brings, so the crystal may be unstable against one.", "The hull is built from a list of measured and predicted phases of these elements, in the same method. Most of those were relaxed by a learned potential and then loosely by DFT, which in a few left the potential's cell as it was.", "In our tests the cohesive energies of 22 transition metals missed by 0.4 eV per atom on average, and a compound carries its elements' errors in proportion.", "The states at the Fermi level are averaged over about 0.1 eV.", "A label such as Sc1 counts that element's sites, in the structure's order.", "Our list of phases has no other structure of this formula, so none was compared."], "values": {"formation_energy_eV_per_atom": -1.244, "energy_above_hull_meV_per_atom": 0, "cohesive_energy_eV_per_atom": 4.84, "band_gap_eV": 0.0, "states_at_fermi_level_per_eV_per_atom": 0.71, "unenhanced_sommerfeld_coefficient_mJ_per_K2_per_mol_of_atoms": 1.66, "density_g_per_cm3": 4.71, "volume_Å3_per_atom": 19.81, "magnetic_order": "none", "dimensions_of_bonding": 3, "is_polar": false, "nearest_neighbours_Å": {"Sc–As": 2.64}, "neighbours": {"Sc1": "5 As (2 at 2.79 and 3 at 2.81 Å) and 8 Sc at 3.02 to 3.55 Å", "Sc2": "6 As (5 at 2.65 to 2.94 and 1 at 3.33 Å) and 7 Sc at 3.19 to 3.60 Å [ScAs₆ octahedron, uneven bonds, angles 78 to 105°]", "Sc3": "5 As (1 at 2.64, 2 at 2.87 and 2 at 2.93 Å) and 7 Sc at 3.10 to 3.60 Å", "Sc4": "5 As at 2.65 to 3.20 Å and 8 Sc at 3.02 to 3.48 Å", "As1": "8 Sc (7 at 2.64 to 2.81 and 1 at 3.33 Å)", "As2": "9 Sc at 2.79 to 3.20 Å"}, "lowest_mixture_of_other_formulas": [{"formula": "Sc3As2", "space_group": "Pnma", "share_of_atoms": 0.75, "formation_energy_eV_per_atom": -1.324, "structure_is_from": "the Materials Project"}, {"formula": "Sc7As3", "space_group": "I4/mcm", "share_of_atoms": 0.25, "formation_energy_eV_per_atom": -0.996, "structure_is_from": "the Materials Project"}], "energy_above_that_mixture_meV_per_atom": -2}, "structure": {"cell": {"a": 10.751, "b": 8.137, "c": 7.245}, "sites": [["Sc", "4c", 0.004, 0.25, 0.0294], ["Sc", "4c", 0.2219, 0.25, 0.3346], ["Sc", "4c", 0.2941, 0.25, 0.8487], ["Sc", "8d", 0.0718, 0.0532, 0.6902], ["As", "4c", 0.4817, 0.25, 0.0836], ["As", "8d", 0.1725, 0.5094, 0.0627]], "relaxed_in": "r²SCAN", "before_relaxation": {"source": "a calculated one from the Materials Project", "space_group": "Pnma", "cell": {"a": 10.758, "b": 8.156, "c": 7.256}, "sites": [["Sc", "4c", 0.0041, 0.25, 0.0295], ["Sc", "4c", 0.222, 0.25, 0.3348], ["Sc", "4c", 0.2937, 0.25, 0.8488], ["Sc", "8d", 0.0713, 0.0535, 0.6904], ["As", "4c", 0.4812, 0.25, 0.084], ["As", "8d", 0.1726, 0.5094, 0.0631]]}}, "notes_on_the_results": {"notes": ["The formation energy is relative to hcp Sc (ferromagnetic in r²SCAN, unlike the real metal; the moments lower it by about 40 meV per atom) and black As (not its usual form).", "The relaxed crystal is itself among the listed phases, one from the Materials Project, and the Materials Project or the COD lists a sample in its space group.", "No lower state came from starting with parallel or opposed spins. The first, coarse run had moments, which died in the relaxation."]}, "run_times": {"relaxation_and_ground_state": ["The learned potential PET-MAD, first guess at the structure, which DFT may not use (32 atoms): 17 s on 4 vCPUs (Intel Xeon).", "r²SCAN single point, 3 runs (32 atoms): from 26 s (72 k-points, light settings) to 99 s (24 k-points, spin-polarised) on 4 vCPUs, summing to 3.1 min.", "r²SCAN single point, 10 runs (spin-polarised, light settings): from 44 s to 2.0 min (both of those: 32 atoms, 72 k-points) on 16 vCPUs (AMD EPYC), summing to 12 min.", "r²SCAN relaxation (32 atoms, 72 k-points, spin-polarised, 6 steps): 2.3 min on 16 vCPUs (AMD EPYC).", "r²SCAN relaxation (32 atoms, 72 k-points, spin-polarised, 6 steps): 7 s on one H100 GPU.", "r²SCAN single point with band energies (32 atoms, 72 k-points, bands at 102 k-points): 2.9 min on 4 vCPUs (Intel Xeon Platinum 8488C).", "Together these used 4.3 vCPU-hours and 7 s of an H100."]}}